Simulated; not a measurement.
{"formula": "WMo3Se2S6", "space_group": "P-6m2", "property": "lattice thermal conductivity", "of": {"temperature_K": 600}, "method": {"name": "the phonons' Boltzmann equation with three-phonon, four-phonon and isotope scattering, and wave-like tunnelling between branches, on forces from r²SCAN+rVV10", "program": "The DFT code, phono3py 4.13 and FourPhonon 1.3, with our own scripts for the force constants", "known_error": "In our test of r²SCAN+rVV10 near 300 K on 14 crystals of layers or chains, and none of molecules, it was typically a factor of 1.4 from the measured value, and mostly too high."}, "notes": ["W and Mo are ordered here on sites with like surroundings, over which a real sample may mix them at random. The conductivity is the ordered model's. Scattering by disorder is left out, so the disordered alloy's may be several times lower, above all where it mixes unlike masses.", "The conductivity is a mean over directions, for the perfect lattice as it is at 0 K, whether or not that survives to this temperature.", "The force constants were fitted to the forces in 90 randomly displaced supercells, with Born charges found by perturbation theory with r²SCAN.", "Across weak bonds the value is the least sure: in three layered crystals, other random supercells moved it by 11 to 24%, and the ratio of the best direction to the worst by up to 37%.", "The strongest bonds set the cubic forces' share, which says little of a loosely held atom.", "The carriers' medians are weighted by the heat that each mode carries, and that of the free path needn't be the product of the other two. These medians follow whichever modes still carry the heat, so more scattering can raise them.", "The carriers' speed along a direction is only its part that way, and the figures that name no direction are of the mean.", "Branches are counted from the lowest at each wavevector.", "The phonons' mesh has 675 wavevectors, and a listed mode's share of the heat is that of all its equivalent wavevectors together. The modes nearest Γ also stand for the longer waves that the mesh misses, so their shares, and those of the lowest frequencies, depend on the mesh.", "The grains' walls are taken to scatter every phonon. The values by axis within one grain include tunnelling.", "An element's sites are numbered in the order in which the structure lists them.", "Wavevectors q are in the reciprocal axes of the conventional cell.", "The values leave out spin–orbit coupling."], "caution": "Some of these results are doubtful; see the notes after them.", "values": {"conductivity_W_per_m_K": 33, "conductivity_by_axis_W_per_m_K": {"a": 49, "b": 49, "c": 0.68}, "isotopically_pure_conductivity_W_per_m_K": 37, "conductivity_in_100_nm_grains_W_per_m_K": 17, "conductivity_by_axis_within_one_100_nm_grain_W_per_m_K": {"a": 25, "b": 25, "c": 0.33}, "frequency_below_which_heat_is_carried_in_100_nm_grains_cm-1": {"50%": 113, "90%": 168}, "percent_of_heat_by_the_lowest_three_branches_in_100_nm_grains": 23, "lattice_thermal_diffusivity_mm2_per_s": 16, "isochoric_heat_capacity_MJ_per_m3_K": 2.13, "heat_carriers": {"median_free_path_nm": 92, "median_speed_km_per_s": 3.2, "median_lifetime_ps": 21, "percent_of_heat_capacity_that_carries_half_the_heat": 5.0}, "heat_carriers_along_the_best_direction": {"median_speed_km_per_s": 2.7, "median_lifetime_ps": 20, "percent_of_heat_capacity_that_carries_half_the_heat": 3.0}, "heat_carriers_along_the_worst_direction": {"median_speed_km_per_s": 1.5, "median_lifetime_ps": 41, "percent_of_heat_capacity_that_carries_half_the_heat": 0.09}, "frequency_below_which_heat_is_carried_cm-1": {"50%": 105, "90%": 156}, "percent_of_heat_by_frequency_cm-1": {"0 to 40": 7, "40 to 60": 14, "60 to 80": 12, "80 to 100": 15, "100 to 120": 17, "120 to 140": 19, "140 to 160": 8, "160 to 180": 4, "over 180": 4}, "percent_of_heat_by_branch": {"1": 6, "2": 10, "3": 7, "4": 10, "5": 6, "6": 10, "7 to 36": 52}, "modes_that_carry_the_most_heat": [{"branch": 10, "at": "q = (2/15, 1/15, 1/3)", "equivalent_wavevectors": 24, "frequency_cm-1": 110, "speed_km_per_s": 3.7, "lifetime_ps": 37, "percent_of_heat": 1.9}, {"branch": 10, "at": "q = (1/15, 1/15, 1/3)", "equivalent_wavevectors": 12, "frequency_cm-1": 78, "speed_km_per_s": 4.7, "lifetime_ps": 45, "percent_of_heat": 1.6}, {"branch": 9, "at": "q = (1/15, 0, 1/3)", "equivalent_wavevectors": 12, "frequency_cm-1": 48, "speed_km_per_s": 4.3, "lifetime_ps": 34, "percent_of_heat": 1.6}, {"branch": 8, "at": "q = (1/15, 0, 0)", "equivalent_wavevectors": 6, "frequency_cm-1": 48, "speed_km_per_s": 5.4, "lifetime_ps": 43, "percent_of_heat": 1.5}, {"branch": 10, "at": "q = (2/15, 0, 1/3)", "equivalent_wavevectors": 12, "frequency_cm-1": 89, "speed_km_per_s": 4.5, "lifetime_ps": 50, "percent_of_heat": 1.4}, {"branch": 10, "at": "q = (1/15, 0, 1/3)", "equivalent_wavevectors": 12, "frequency_cm-1": 49, "speed_km_per_s": 5.0, "lifetime_ps": 32, "percent_of_heat": 1.2}, {"branch": 3, "at": "q = (1/15, 0, 1/3)", "equivalent_wavevectors": 12, "frequency_cm-1": 31, "speed_km_per_s": 3.5, "lifetime_ps": 50, "percent_of_heat": 1.1}, {"branch": 11, "at": "q = (2/15, 0, 1/3)", "equivalent_wavevectors": 12, "frequency_cm-1": 105, "speed_km_per_s": 5.8, "lifetime_ps": 26, "percent_of_heat": 1.1}], "heat_capacity_weighted_anharmonic_linewidth_percent_of_frequency": 0.48, "cubic_forces_at_classical_thermal_displacements_percent_of_harmonic": 17, "four_phonon_percent_of_heat_carrying_phonons_scattering": 6, "tunnelling_percent_of_conductivity": 0}, "structure": {"cell": {"a": 3.203, "c": 25.239}, "sites": [["W", "1a", 0, 0, 0], ["Mo", "1b", 0, 0, 0.5], ["Mo", "2h", "1/3", "2/3", 0.2459], ["Se", "2h", "1/3", "2/3", 0.4329], ["S", "2g", 0, 0, 0.1846], ["S", "2g", 0, 0, 0.3072], ["S", "2h", "1/3", "2/3", 0.0615]], "relaxed_in": "r²SCAN+rVV10", "starting_structure": "a calculated one from the Alexandria database"}, "ground_state": {"method": "r²SCAN+rVV10", "program": "dft", "energy_above_hull_meV_per_atom": 10, "magnetic_order": "none"}, "notes_on_the_results": {"notes": ["The conductivity would be 11% higher without four-phonon scattering, and 24% lower in the relaxation-time approximation.", "Our own correction for the longest sound waves, which phono3py's mesh samples poorly, gives 3% of the conductivity.", "By the fitted force constants, the lowest optical mode at Γ is 17 cm⁻¹, moving the atoms mostly perpendicular to c, with 39% of its kinetic energy on W, 29% on Se, 18% on Mo (18% on Mo1) and 14% on S (14% on S3); and the lowest mode of the waves that double the cell, at A, is 10 cm⁻¹, moving the atoms mostly perpendicular to c, with 46% of its kinetic energy on Mo (24% on Mo1 and 22% on Mo2), 40% on Se and 15% on S. Under 40 cm⁻¹ the fit can be off by tens of cm⁻¹, and can hide a weak instability. A mode can be low because its atoms are heavy, so these shares needn't show which atom is held most loosely.", "In its harmonic spectrum, by frozen waves, a mode at Γ or on the zone's boundary is too soft, beside the calculation's noise, to be sure of its frequency or that it's real.", "The remaining notes are on the crystal's structure and ground state.", "The crystal's relaxation began in space group P3m1 with 12 atoms in the primitive cell, and ended within 0.03 Å of the higher symmetry of space group P-6m2.", "At its size, the gap in r²SCAN+rVV10 is typically 20 to 40% too narrow, by our tests, and can be under half the real one."]}, "run_times": {"this_property": ["Drawing of randomly displaced supercells: 1 s on 4 vCPUs (Intel Xeon).", "r²SCAN+rVV10 single point, 94 runs: from 6 s (36 atoms, 10 k-points) to 82 s (60 atoms, 10 k-points) on 16 vCPUs, summing to 22 min.", "r²SCAN DFPT permittivity and Born charges with their ground state (12 atoms, 200 k-points, further k-points of its own for the field's response): 38 s on 16 vCPUs (AMD EPYC).", "phono3py and FourPhonon, phonon Boltzmann transport with three-phonon scattering and randomly sampled four-phonon processes, after a fit of force constants to given forces (12 atoms, 675 three-phonon q-points): 3.7 min on 16 vCPUs (AMD EPYC).", "Together these used 7.2 vCPU-hours."]}}